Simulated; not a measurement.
{"material": "amorphous Ge₃₄Te₄₂Se₂₄", "nominal_atomic_percent": {"Ge": 34.0, "Se": 24.0, "Te": 42.0}, "how_its_cells_were_made": "A learned potential (a NEP) cooled 6 melts of about 100 atoms (starting temperature 1200 K) at 0.7 K/ps, under 0.3 GPa, and another, PET-MAD, annealed them. VASP, in r²SCAN+rVV10 without spin, then relaxed each glass's atoms and volume at 0 K. The melts were cooled under a load, which was chosen to bring six trial glasses near their measured densities. So fast a quench leaves more disorder than a real glass has, and the composition may really crystallise or unmix.", "cells": 6, "density": {"method": "The volume that VASP's r²SCAN+rVV10 gave after the learned potential's quench.", "known_error": "It was about 4% under the measured density in 32 chalcogenide glasses and films.", "g_per_cm3": 5.03}, "thermal_conductivity": {"method": "Calculated by the harmonic theory of Allen and Feldman, in r²SCAN+rVV10 without spin, by our plane-wave PAW DFT code. That relaxed each cell's atoms again at its volume, to 0.003 eV/Å, and found its force constants by perturbation theory, at 300 eV and Γ. They were interpolated to 4×4×4 wavevectors, with the long-ranged forces of the Born charges. Those forces are left out in cells 3, 4 and 6, where the filled and empty levels at that k-point, which may be a defect's, lie within 0.5 eV, and the levels there are smeared by 0.05 eV. A mode's diffusivity sums its couplings to the others by the heat flux, and we gave that sum's delta function a Gaussian's standard deviation of 0.33 meV, which is four spacings of the lower half of the modes. The modes have Bose–Einstein statistics, and the structure is frozen at every temperature. Anharmonicity, the long free paths of sound waves, any electrons' heat and a film's interfaces are left out.", "known_error": "It usually reads low, and it failed its check on changes. For about 35 chalcogenide glasses and films at room temperature, it gave a median of about 0.75 of the measured value, and 0.6 to 1.15 for eight in ten. Most bulk selenides read about 0.7, as did Ge₂Sb₂Te₅, the best-measured film, while one laboratory's films and two Te-rich glasses mostly read high. It followed the changes among bulk Ge–Ga–Se glasses, but among like tellurides it did worse than assuming none. Other temperatures are unchecked, and many such glasses soften or crystallise below 600 K.", "numerical_tests": "In tests on about ten chalcogenide cells, another k-point moved the value at 300 K by up to 4%, and the recommended 500 eV by about 1% at most. Leaving out the Born charges' forces lowered it by 2 to 6%. VASP's force constants, with our own sum, gave 7% more in one cell. Twice the atoms moved GeSe₂'s by −1 ± 3%.", "at_300_k_w_per_m_k": 0.135, "its_standard_error_over_the_cells": 0.004, "by_cell_at_300_k_w_per_m_k": {"1": 0.126, "2": 0.142, "3": 0.139, "4": 0.147, "5": 0.129, "6": 0.127}, "thermal_diffusivity_at_300_k_mm2_per_s": 0.109, "by_temperature_w_per_m_k": {"100 K": 0.125, "150 K": 0.131, "200 K": 0.133, "250 K": 0.134, "300 K": 0.135, "400 K": 0.135, "500 K": 0.136, "600 K": 0.136}}, "minimum_thermal_conductivity": {"method": "Cahill and Pohl's formula, for comparison, with the speeds of sound from Voigt's averages of VASP's r²SCAN+rVV10 elastic constants. For those a learned potential proposed how the ions follow a strain.", "known_error": "It reads high. For about 35 chalcogenides, the value at 300 K was a median 1.3 times the measured one, and 1.1 to 2.1 for eight in ten. Such cells' Young's moduli average about 14% under the measured ones, so the speeds are probably a little low.", "longitudinal_and_transverse_speeds_km_per_s": [2.29, 1.26], "at_300_k_w_per_m_k": 0.26, "at_high_temperature_w_per_m_k": 0.27}, "thermodynamics": {"method": "Our harmonic sums over the same r²SCAN+rVV10 modes of our DFT code, at constant volume.", "known_error": "They weren't checked against measurements. They leave out anharmonicity, expansion, the glass transition and the configurational entropy.", "heat_capacity_j_per_g_k": {"100 K": 0.191, "150 K": 0.221, "200 K": 0.235, "250 K": 0.242, "300 K": 0.246, "400 K": 0.251, "500 K": 0.253, "600 K": 0.254}, "vibrational_entropy_at_300_k_j_per_k_and_mole_of_atoms": 44.1, "zero_point_energy_mev_per_atom": 23.4}, "vibrations": {"method": "Our sums over the same harmonic r²SCAN+rVV10 modes and Allen–Feldman diffusivities of our DFT code, with the cells pooled. A participation ratio is 1 where all atoms share a mode's energy equally.", "known_error": "They weren't checked against measurements. In four cells of various glasses, VASP's wavenumbers agreed within about 5 cm⁻¹ (root mean square). So small a cell describes the lowest band poorly, and overstates a localised mode's participation ratio.", "columns": ["per cent of the modes", "their mean diffusivity in mm²/s", "per cent of the conductivity at 300 K", "their mean participation ratio at Γ", "per cent of the infrared intensity at Γ, by the Born charges of cells 1, 2 and 5"], "by_wavenumber_per_cm": {"0 to 20": [2.6, 0.479, 11.9, 0.3, 0.4], "20 to 40": [9.7, 0.276, 25.5, 0.42, 2.3], "40 to 60": [13.1, 0.191, 23.8, 0.44, 4.2], "60 to 80": [13.9, 0.143, 18.8, 0.45, 6.3], "80 to 100": [10.7, 0.097, 9.8, 0.39, 4.9], "100 to 120": [6.2, 0.058, 3.3, 0.26, 4.8], "120 to 140": [4.9, 0.029, 1.3, 0.16, 6.4], "140 to 160": [5.5, 0.021, 1.0, 0.15, 6.6], "160 to 180": [6.0, 0.018, 1.0, 0.12, 8.0], "180 to 200": [4.0, 0.012, 0.4, 0.09, 7.2], "200 to 220": [5.1, 0.017, 0.8, 0.09, 9.5], "220 to 240": [5.8, 0.018, 0.9, 0.1, 13.5], "240 to 260": [5.8, 0.018, 0.9, 0.1, 12.7], "260 to 280": [3.6, 0.014, 0.4, 0.08, 7.7], "280 to 300": [2.8, 0.005, 0.1, 0.06, 4.9], "300 to 320": [0.4, 0.003, 0.0, 0.04, 0.6]}}, "dielectric_response": {"method": "Perturbation theory in r²SCAN+rVV10 by our DFT code, on one shifted k-point, with the ions' part from the harmonic modes at Γ. One soft mode can dominate that part in a cell, so these are medians over cells 1, 2 and 5.", "known_error": "These weren't checked against measurements, and defect levels in a quenched cell's gap can inflate them. In 99 chalcogenide cells the electronic constant was a median 6% above that of a method in VASP, and the static one 9%. In cells 1, 2 and 5, the program warned that the k-points may be too few for this response.", "electronic_dielectric_constant": 11.9, "static_dielectric_constant": 20.1, "mean_born_charges_e": {"Ge": 2.15, "Se": -1.68, "Te": -0.77}}, "run_times": ["r²SCAN+rVV10 relaxation, perturbation theory with a field and Allen–Feldman sums in our DFT code, 3 runs (100 atoms): 1,265 to 3,323 s each on 16 vCPUs (AMD EPYC).", "r²SCAN+rVV10 relaxation, perturbation theory and Allen–Feldman sums in our DFT code, 3 runs (100 atoms): 1,051 to 1,121 s each on 16 vCPUs (AMD EPYC)."]}